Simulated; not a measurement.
{"material": "amorphous SiO₂/largely crystalline HfO₂ with an oxide layer of P", "family": "dipole layers between amorphous silica and largely crystalline hafnia", "design": {"dopant": "P", "codopant": null, "share": 50}, "added_cations_1e14_per_cm2": {"P": 7.26}, "method": "Learned potentials made this structure. NEP89 quenched the two films, and PET-MAD relaxed them, and then, with every mass set to 25 u, melted the middle of the stack at 5000 K, held it at 3200 K for 4.5 ps, cooled it to 1400 K in 9 ps and then to 100 K, and relaxed it. r²SCAN at 500 eV (PAW, Γ point, dipole correction) then relaxed it for up to 12 steps, towards 0.12 eV/Å. Atoms tagged 0 stayed where the potentials put them, and those tagged 2 moved as one body. The undoped stacks' and crystalline oxides' values were calculated beforehand in the DFT code, with the same PAW files. A threshold shift is the vacuum step of a blank, which is the same stack with a layer of HfO₂, less this stack's. In trials with P alone, no chain of bonds joined the silica to the hafnia in 3 of 16 cells. The shift of such a cell is that of two separate faces with the oxide between them, and not of a bonded gate stack.", "check_against_measurements": "This method missed its check: for six elements, differences between mean shifts were 0.32 V off, where 0.25 was allowed and predicting no change gives 0.44. That supports a large change's direction, and not its size. The other quantities are unchecked. No measured shift was compared for P.", "limits": "There is no silicon channel, gate metal or fixed charge, and the layer was put at the interface by hand. The potentials have no explicit long-range electrostatics. PET-MAD's energies favour large dipoles more than r²SCAN's do, so it probably exaggerates differences between layers. The slab's free faces can set its gap. The melt's height is fixed by an assumed volume for each oxide, which the added thickness mostly repeats.", "note": "This is one small glass. Its step scatters from glass to glass by 0.6 to 1.2 V, depending on the layer, so only the mean of many is a prediction. A state's shares are as the DFT code divides it among the atoms, and another division would give other shares.", "zero_of_the_shifts": "The blank only adds HfO₂ to HfO₂, which should shift nothing, yet its vacuum step lies 0.26 ± 0.05 V from that of the stack with no layer, for an unknown cause. So the zero of these shifts is unsure by about that much, and those from the blank were mostly more negative than the measured ones.", "threshold_shift_of_all_cells_V": {"mean": -0.386, "standard_error": 0.126, "cells": 123, "mean_from_the_stack_with_no_layer": -0.117}, "r2SCAN": {"vacuum_step_hafnia_less_silica_eV": -0.359, "slab_gap_eV": 4.329, "highest_filled_state_shares": {"Si": 0.0, "O": 0.95, "Hf": 0.01, "P": 0.04}, "lowest_empty_state_shares": {"Si": 0.0, "O": 0.39, "Hf": 0.6, "P": 0.0}, "threshold_shift_V": -1.507, "largest_force_left_eV_per_angstrom": 0.095, "dopants": {"P": {"effective_coordination_number": 3.82, "oxygen_bond_angstrom": 1.536, "share_of_its_oxygens_on_Si": 0.21, "share_of_its_oxygens_on_Hf": 0.57}}, "Si_O_Si_bridges": 45, "oxygens_on_one_Si": 6, "O_O_bonds": 0}, "structure_from_the_learned_potentials": {"cell_angstrom": [10.5, 10.5, 30.0], "elements": "Si O O O O Si O Si O O O O O O O O Si O O O O Si Si O Si Si Si Si O O O O O O O O O Si O O O Si Si O O O Si O Si Si Si Si O O Si O O O O O O O Si Si O O Si Si O Si O O O O O O O Hf O O O O O O Hf Hf Hf Hf Hf Hf Hf O O Hf Hf Hf Hf Hf Hf Hf Hf Hf Hf O O O O O Hf O O O Hf O O Hf O O O O O O O O O O O O O Hf O O Hf O O O O O Hf O O O O O O O O O O O O O O P P O O O O O O O O O P O P P P P P O", "tags": "0000011001100101111111111000100010000001101111100111010010010100111111102211121211121211122221211111122122122111212211122212221222112222111221121111111111111111111111111111", "positions_angstrom": [[9.438, 1.567, 7.17], [3.667, 6.087, 7.33], [10.252, 8.343, 5.55], [7.912, 2.169, 7.323], [0.241, 3.894, 8.451], [1.957, 8.362, 13.313], [6.792, 4.024, 15.076], [0.986, 3.529, 7.078], [6.335, 0.138, 7.085], [9.437, 6.103, 12.229], [4.65, 0.058, 10.89], [3.45, 8.221, 8.853], [4.907, 9.695, 5.193], [1.251, 1.959, 10.636], [9.073, 8.654, 8.049], [0.919, 3.629, 12.592], [0.269, 6.737, 11.44], [6.877, 1.278, 11.43], [0.766, 5.528, 10.462], [5.886, 10.062, 13.128], [3.347, 9.128, 12.854], [6.29, 7.086, 10.558], [7.16, 0.531, 12.857], [1.211, 5.723, 13.86], [10.108, 4.928, 9.488], [6.342, 1.71, 7.44], [2.511, 9.424, 8.263], [1.383, 8.343, 5.753], [0.604, 9.273, 13.272], [2.467, 2.821, 7.2], [5.47, 8.047, 7.133], [5.261, 2.635, 6.624], [7.792, 3.885, 12.782], [9.355, 0.16, 6.39], [1.267, 4.969, 6.404], [10.402, 2.577, 6.314], [9.43, 6.233, 8.79], [3.481, 10.419, 5.605], [10.253, 1.352, 8.564], [1.749, 10.256, 9.384], [5.389, 6.532, 9.325], [2.72, 5.62, 6.083], [4.038, 3.087, 12.367], [6.892, 5.825, 11.393], [5.905, 1.697, 9.006], [5.383, 8.05, 11.491], [1.363, 2.103, 12.231], [7.583, 8.795, 5.804], [6.082, 9.27, 6.269], [5.516, 1.41, 10.521], [4.768, 9.425, 12.096], [9.043, 7.704, 9.33], [2.229, 6.995, 5.319], [10.134, 10.481, 10.925], [9.071, 9.065, 6.461], [2.196, 9.582, 5.034], [0.312, 1.241, 13.064], [1.453, 8.596, 7.359], [3.56, 4.339, 5.417], [7.559, 7.888, 9.958], [3.37, 10.364, 7.245], [1.616, 7.343, 12.096], [4.518, 7.212, 8.142], [3.714, 2.834, 6.104], [8.57, 10.262, 12.962], [8.93, 4.273, 10.44], [10.136, 10.352, 12.559], [8.287, 5.058, 11.724], [2.926, 1.94, 12.684], [0.547, 0.739, 9.822], [4.641, 2.747, 10.921], [3.457, 1.497, 5.174], [0.331, 9.904, 22.939], [3.835, 2.13, 23.147], [7.133, 6.637, 20.116], [6.913, 1.766, 19.517], [5.509, 0.891, 21.463], [7.334, 0.657, 24.528], [5.592, 4.078, 21.164], [7.329, 9.903, 22.941], [2.111, 3.508, 21.332], [5.273, 6.42, 18.03], [0.447, 0.844, 18.947], [5.581, 7.064, 24.959], [7.48, 4.792, 20.897], [3.833, 0.656, 24.526], [9.268, 1.988, 19.012], [7.15, 10.492, 20.968], [2.353, 7.702, 19.504], [2.082, 8.495, 23.424], [9.082, 3.248, 23.443], [9.08, 4.622, 24.912], [2.083, 1.807, 24.963], [9.104, 7.396, 19.591], [5.582, 8.494, 23.423], [0.344, 10.116, 20.62], [2.152, 2.401, 19.29], [5.784, 5.378, 16.513], [5.598, 7.76, 19.4], [3.708, 4.852, 20.794], [3.924, 10.34, 20.877], [7.331, 5.914, 24.538], [3.831, 5.914, 24.537], [5.713, 8.841, 21.258], [9.081, 7.063, 24.958], [5.58, 9.868, 24.89], [8.44, 0.518, 17.708], [2.08, 4.622, 24.912], [5.583, 3.246, 23.444], [3.914, 9.09, 19.26], [2.134, 7.822, 14.885], [0.357, 3.283, 19.45], [0.331, 5.913, 24.536], [6.769, 7.082, 15.733], [3.83, 4.654, 22.958], [0.333, 0.657, 24.526], [9.066, 0.794, 20.688], [6.859, 9.438, 16.47], [2.058, 5.476, 16.323], [0.331, 4.655, 22.957], [5.582, 4.622, 24.912], [7.332, 4.656, 22.957], [2.127, 8.84, 21.231], [0.332, 2.132, 23.148], [9.085, 9.867, 24.891], [2.081, 7.063, 24.957], [2.194, 0.858, 20.713], [3.832, 7.378, 23.142], [0.331, 7.377, 23.14], [9.082, 8.493, 23.424], [9.322, 6.009, 21.016], [9.04, 3.484, 21.407], [2.084, 3.246, 23.443], [9.083, 1.806, 24.965], [7.332, 7.377, 23.14], [7.334, 2.132, 23.149], [4.142, 4.076, 16.072], [8.199, 3.986, 19.152], [0.302, 4.654, 20.884], [5.585, 1.807, 24.966], [2.083, 9.869, 24.892], [4.099, 6.759, 20.323], [8.988, 8.806, 21.112], [3.827, 9.902, 22.938], [10.128, 7.933, 10.519], [5.956, 1.0, 17.381], [1.717, 6.007, 20.406], [9.026, 8.327, 15.6], [9.46, 3.338, 17.257], [2.118, 3.543, 14.745], [3.227, 4.499, 12.688], [2.071, 2.978, 17.13], [4.345, 1.564, 19.18], [1.843, 4.48, 13.495], [2.782, 6.935, 16.031], [5.757, 3.443, 18.008], [7.995, 7.8, 17.884], [9.826, 5.7, 18.39], [4.18, 6.624, 15.586], [6.696, 9.702, 18.991], [2.519, 7.61, 17.358], [7.77, 5.227, 17.053], [0.392, 8.455, 19.348], [5.35, 3.162, 13.305], [6.816, 3.258, 13.826], [3.301, 4.004, 19.136], [7.806, 8.016, 16.34], [2.654, 3.993, 16.202], [8.867, 4.606, 17.856], [7.061, 10.422, 17.636], [5.686, 2.09, 18.602], [7.254, 1.771, 13.967]]}, "structure_after_r2SCAN": {"cell_angstrom": [10.5, 10.5, 30.0], "elements": "Si O O O O Si O Si O O O O O O O O Si O O O O Si Si O Si Si Si Si O O O O O O O O O Si O O O Si Si O O O Si O Si Si Si Si O O Si O O O O O O O Si Si O O Si Si O Si O O O O O O O Hf O O O O O O Hf Hf Hf Hf Hf Hf Hf O O Hf Hf Hf Hf Hf Hf Hf Hf Hf Hf O O O O O Hf O O O Hf O O Hf O O O O O O O O O O O O O Hf O O Hf O O O O O Hf O O O O O O O O O O O O O O P P O O O O O O O O O P O P P P P P O", "tags": "0000011001100101111111111000100010000001101111100111010010010100111111102211121211121211122221211111122122122111212211122212221222112222111221121111111111111111111111111111", "positions_angstrom": [[9.438, 1.567, 7.17], [3.667, 6.087, 7.33], [10.252, 8.343, 5.55], [7.912, 2.169, 7.323], [0.241, 3.894, 8.451], [2.023, 8.528, 13.15], [6.974, 4.329, 15.015], [0.986, 3.529, 7.078], [6.335, 0.138, 7.085], [9.489, 6.209, 12.157], [4.743, 0.162, 10.825], [3.45, 8.221, 8.853], [4.907, 9.695, 5.193], [1.311, 2.005, 10.649], [9.073, 8.654, 8.049], [0.991, 3.704, 12.65], [0.357, 6.817, 11.395], [6.922, 1.443, 11.451], [0.822, 5.574, 10.431], [5.921, 10.212, 13.104], [3.384, 9.328, 12.708], [6.319, 7.145, 10.557], [7.179, 0.717, 12.893], [1.247, 5.932, 13.66], [10.146, 4.952, 9.491], [6.342, 1.71, 7.44], [2.511, 9.424, 8.263], [1.383, 8.343, 5.753], [0.612, 9.328, 13.139], [2.467, 2.821, 7.2], [5.47, 8.047, 7.133], [5.261, 2.635, 6.624], [7.879, 3.958, 12.736], [9.355, 0.16, 6.39], [1.267, 4.969, 6.404], [10.402, 2.577, 6.314], [9.43, 6.233, 8.79], [3.481, 10.419, 5.605], [10.253, 1.352, 8.564], [1.755, 10.287, 9.371], [5.406, 6.572, 9.334], [2.72, 5.62, 6.083], [4.12, 3.276, 12.331], [6.926, 5.882, 11.385], [5.945, 1.763, 8.996], [5.447, 8.151, 11.48], [1.461, 2.194, 12.246], [7.583, 8.795, 5.804], [6.082, 9.27, 6.269], [5.581, 1.533, 10.52], [4.848, 9.554, 12.042], [9.074, 7.714, 9.327], [2.229, 6.995, 5.319], [10.118, 10.591, 10.928], [9.071, 9.065, 6.461], [2.196, 9.582, 5.034], [0.433, 1.307, 13.077], [1.453, 8.596, 7.359], [3.56, 4.339, 5.417], [7.599, 7.924, 9.959], [3.37, 10.364, 7.245], [1.737, 7.497, 11.926], [4.518, 7.212, 8.142], [3.714, 2.834, 6.104], [8.598, 10.472, 12.997], [8.982, 4.306, 10.446], [10.154, 10.478, 12.562], [8.343, 5.141, 11.699], [3.032, 2.112, 12.692], [0.574, 0.794, 9.835], [4.72, 2.877, 10.9], [3.457, 1.497, 5.174], [0.881, 10.955, 22.675], [4.385, 3.182, 22.883], [7.65, 7.64, 19.971], [7.475, 2.699, 19.196], [6.065, 1.86, 21.161], [7.884, 1.709, 24.263], [6.142, 5.034, 20.91], [7.88, 10.955, 22.676], [2.655, 4.481, 21.077], [5.783, 7.116, 17.889], [0.988, 1.77, 18.71], [6.132, 8.116, 24.694], [8.011, 5.772, 20.62], [4.383, 1.708, 24.262], [9.836, 2.931, 18.692], [7.713, 11.466, 20.681], [2.869, 8.634, 19.272], [2.632, 9.546, 23.159], [9.633, 4.3, 23.179], [9.631, 5.674, 24.648], [2.634, 2.859, 24.699], [9.611, 8.363, 19.289], [6.133, 9.546, 23.159], [0.871, 11.063, 20.371], [2.682, 3.31, 19.13], [6.157, 6.067, 16.352], [6.14, 8.657, 19.092], [4.261, 5.806, 20.508], [4.514, 11.264, 20.586], [7.882, 6.966, 24.273], [4.382, 6.966, 24.273], [6.23, 9.826, 20.95], [9.632, 8.115, 24.694], [6.131, 10.92, 24.626], [9.003, 1.41, 17.384], [2.63, 5.674, 24.648], [6.134, 4.298, 23.18], [4.445, 9.979, 18.937], [2.267, 8.086, 14.72], [0.884, 4.23, 19.202], [0.882, 6.965, 24.272], [6.984, 7.92, 15.544], [4.38, 5.706, 22.694], [0.883, 1.709, 24.262], [9.608, 1.8, 20.412], [7.394, 10.312, 16.177], [2.376, 5.974, 16.175], [0.881, 5.707, 22.692], [6.132, 5.674, 24.647], [7.883, 5.708, 22.693], [2.656, 9.792, 20.972], [0.883, 3.184, 22.883], [9.635, 10.918, 24.627], [2.631, 8.115, 24.692], [2.754, 1.778, 20.499], [4.383, 8.43, 22.877], [0.881, 8.429, 22.875], [9.633, 9.545, 23.159], [9.902, 7.0, 20.658], [9.578, 4.51, 21.142], [2.634, 4.298, 23.179], [9.633, 2.858, 24.701], [7.882, 8.429, 22.876], [7.884, 3.184, 22.884], [4.501, 4.677, 15.84], [8.688, 4.98, 18.843], [0.846, 5.607, 20.632], [6.135, 2.858, 24.701], [2.634, 10.921, 24.627], [4.635, 7.721, 20.089], [9.514, 9.809, 20.826], [4.378, 10.954, 22.674], [10.203, 7.992, 10.448], [6.521, 1.908, 17.065], [2.27, 6.93, 20.126], [9.396, 8.869, 15.425], [9.989, 4.268, 16.985], [2.401, 3.945, 14.689], [3.259, 4.684, 12.48], [2.543, 3.529, 17.035], [4.906, 2.425, 18.887], [1.933, 4.689, 13.383], [3.066, 7.422, 15.892], [6.248, 4.328, 17.731], [8.216, 8.582, 17.687], [10.233, 6.703, 17.974], [4.476, 7.2, 15.44], [7.252, 10.644, 18.698], [2.846, 8.183, 17.172], [8.222, 6.016, 16.606], [0.902, 9.404, 19.091], [5.406, 3.45, 13.295], [6.878, 3.477, 13.83], [3.85, 4.896, 18.875], [8.119, 8.745, 16.12], [3.039, 4.53, 16.048], [9.329, 5.543, 17.51], [7.623, 11.315, 17.328], [6.228, 2.962, 18.304], [7.211, 1.96, 14.005]]}, "run_times": ["melt and quench of 2 cells with the learned potential PET-MAD, 64 runs (172 atoms): 2,562 to 6,478 s each on 4 vCPUs (AMD EPYC, Intel Xeon).", "r²SCAN relaxation, 127 runs (172 atoms): 106 to 929 s each on 16 vCPUs (AMD EPYC, Intel Xeon).", "HSE06 single point, 4 runs (172 atoms): 365 to 768 s each on 16 vCPUs (AMD EPYC, Intel Xeon)."]}